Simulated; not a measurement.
{"formula": "HgCr2S4", "space_group": "Fd-3m", "property": "the electronic and static permittivities, Born charges and optical vibrations at Γ", "method": {"name": "the dielectric response, starting from the crystal as relaxed in HSE06", "program": "our DFT code", "run_in": "HSE06", "as_run": ["Our DFT code calculated the response to a field and the vibrations at Γ by perturbation theory in HSE06, for the relaxed crystal, in its magnetic order. The force constants come from a coarser k-mesh than usual, on which soft polar vibrations come out too soft."], "by_quantity": ["birefringence: HSE06, of the electrons alone, at long wavelengths; in size", "refractive index: HSE06, of the electrons alone, at long wavelengths"], "in_general": "Perturbation theory gives the electronic permittivity and, except in most magnets, the Born charges. Where it can't take the ground state's functional, another stands in. Harmonic vibrations give the ions' part. Against measurements, r²SCAN's electronic permittivity was typically 5% off (HSE06's 2%), at worst 31% high or 66% low, and the top frequency 3%. Across 120 crystals, r²SCAN's static permittivity was typically 4% off below 20, and 21% above. Our DFT code gives the electrons' response and force constants. A repeat uses VASP. Our own scripts take slopes where runs give only forces or Berry phases, impose symmetry and sum rules, find the modes, and apply Gonze and Lee's formulas."}, "notes": ["Our DFT code calculated the response to a field and the vibrations at Γ by perturbation theory in HSE06, for the relaxed crystal, in its magnetic order. The force constants come from a coarser k-mesh than usual, on which soft polar vibrations come out too soft."], "structure": {"origin_choice": 2, "cell": {"a": 10.292}, "sites": [["Hg", "8a", 0.125, 0.125, 0.125], ["Cr", "16d", 0.5, 0.5, 0.5], ["S", "32e", 0.2659, 0.2659, 0.2659]], "relaxed_in": "HSE06", "starting_structure": "a calculated one from the Materials Project"}, "values": {"electronic_permittivity": 8.37, "static_permittivity": 12.2, "refractive_index": 2.894, "birefringence": 0, "lowest_optical_vibration_at_Γ_in_cm⁻¹": 67, "highest_vibration_at_Γ_without_the_longitudinal_shift_in_cm⁻¹": 386, "highest_vibration_at_Γ_with_the_longitudinal_shift_in_cm⁻¹": 387}, "notes_on_the_results": {"notes": ["Electronic permittivity ε∞, with the ions held: 8.37. Well below the gap and above the vibrations, the mean gives a refractive index of 2.894.", "Born charges in e, as means over directions: Hg +2.66, Cr +2.27 (principal values +1.58, +1.58 and +3.66), S −1.80.", "Static permittivity, with the ions free and the cell held: 12.2. Of the 3.82 that the ions add to the mean, 1.64 comes from the vibration at 76 cm⁻¹ (kinetic energy 47% Hg, 27% S and 26% Cr), 1.46 from that at 328 cm⁻¹ (51% Cr and 49% S) and 0.47 from that at 368 cm⁻¹ (60% S and 40% Cr). The polar vibrations' mean frequency, weighted by what each adds and taken over inverse squares, is 112 cm⁻¹.", "Optical vibrations at Γ, without the longitudinal shift, in cm⁻¹: 67 (×3), 76* (×3), 134 (×3), 210 (×2), 237* (×3), 241 (×3), 260 (×2), 272 (×3), 298 (×2), 307 (×3), 308, 328* (×3), 334 (×3), 368* (×3), 380, 386. Those marked * are infrared-active. The lowest one's kinetic energy is 97% Hg, and the highest one's 100% S. With the field that a long polar wave brings, the highest frequency in any direction is 387 cm⁻¹, and that vibration's kinetic energy is 58% S and 41% Cr."]}, "run_times": {"this_calculation": ["Our DFT code, HSE06 DFPT Γ-point phonons with their ground state (14 atoms, 16 k-points, spin-polarised): 7.3 min on 32 vCPUs (AMD EPYC).", "Our DFT code, HSE06 single point (14 atoms, 3×3×3 k-mesh, spin-polarised): 71 s on 16 vCPUs (Intel Xeon).", "Our DFT code, HSE06 DFPT permittivity and Born charges with their ground state (14 atoms, 3×3×3 k-mesh, 6×6×6 k-mesh for the field's response in a reduced basis, 2×2×2 k-mesh for the exact exchange in that response, spin-polarised): 7.4 min on 32 vCPUs (AMD EPYC).", "Together these used 8.2 vCPU-hours."]}}